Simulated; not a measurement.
{"formula": "HfZrAu2Ga2", "space_group": "P-6m2", "property": "surface energy and work function", "of": {"face": "(0 0 0 1)", "terminations": ["Hf, with Au at 1.42 Å beneath it as cut", "Au, with Ga at 0.55 Å beneath it as cut"]}, "method": {"name": "r²SCAN on a slab", "program": "dft", "known_error": "In our r²SCAN tests, work functions were 0.2 eV too low on average and up to 0.7 (37 faces of 16 crystals), and five elements' mean surface energies within 21% of measurement; compounds' are untested."}, "notes": ["The surface stress is rough: in our test on one face of a metal, it went from 0.8 to 1.9 N/m with the mesh and the thickness.", "The cut breaks 18.5 Hf–Au (2.87 Å), 18.5 Hf–Ga (3.18 Å), 6.2 Au–Au (2.84 Å) and 6.2 Hf–Zr (3.40 Å) bonds per nm², for the two new faces together.", "The slab's two sides differ, so its energy and stress are their means, and any pair of numbers is in the order of the terminations.", "The slab is bare and stoichiometric. A learned potential (PET-OMat) chose its cut and starting positions, from which r²SCAN relaxed it, with its middle held. A reconstruction may have been missed, and no other thickness was tried.", "The values leave out spin–orbit coupling."], "values": {"mean_surface_energy_J_per_m2": 1.74, "work_function_eV": [3.23, 4.88], "mean_tensile_surface_stress_averaged_over_directions_N_per_m": -1.7, "outer_atoms_move_out_from_slab_middle_A": [{"Hf": -0.33}, {"Au": -0.4}]}, "structure": {"cell": {"a": 4.322, "c": 6.802}, "sites": [["Hf", "1a", 0, 0, 0], ["Zr", "1b", 0, 0, 0.5], ["Au", "2h", "1/3", "2/3", 0.2085], ["Ga", "2i", "2/3", "1/3", 0.2898]], "relaxed_in": "r²SCAN", "starting_structure": "a calculated one, made by putting other elements into a structure from the Materials Project or the Crystallography Open Database and relaxing it with the learned potential PET-OMat", "slab": {"atoms": 12, "thickness_A": 13.6, "surface_cell": {"a": 4.32, "b": 4.32, "gamma": 120.0}}}, "ground_state": {"method": "r²SCAN", "program": "dft", "energy_above_hull_meV_per_atom": 0, "magnetic_order": "none"}, "notes_on_the_results": {"notes": ["Another cut of this face gives 1.83 J/m²."]}, "run_times": {"this_property": ["The learned potential PET-OMat, first guess at the structure, which DFT may not use (6 atoms): 9 s on 4 vCPUs (AMD EPYC).", "The learned potential PET-OMat, screening and relaxations of candidate slabs, 4 runs (at most 112 atoms): from 24 s (1 face) to 2.5 min (12 faces) on 16 vCPUs, summing to 4.7 min.", "r²SCAN relaxation in a fixed cell, 6 runs (cell with vacuum): from 9 s (12 atoms, 81 k-points, 5 steps) to 8.3 min (60 atoms, 25 k-points, 7 steps) on 16 vCPUs, summing to 17 min.", "r²SCAN single point, 4 runs: from 32 s (6 atoms, 1,690 k-points) to 3.2 min (6 atoms, 1,820 k-points) on 4 vCPUs (Intel Xeon), summing to 6.5 min.", "r²SCAN single point, 8 runs: from 41 s (12 atoms, 1,040 k-points) to 6.5 min (60 atoms, 49 k-points, cell with vacuum) on 16 vCPUs, summing to 16 min.", "Together these used 10 vCPU-hours.", "These runs were for 6 cuts of its faces together."]}}